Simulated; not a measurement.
{"formula": "Sr2HgO2Br2", "space_group": "C2/m", "property": "electric field gradients and quadrupole couplings", "method": {"name": "r²SCAN", "program": "dft", "known_error": "These runs use's own PAW data, which differ from the ground state's."}, "notes": ["The gradients are for atoms at rest. Vzz is the tensor's principal value of largest size. A coupling is the size of eQVzz/h, for the isotope's tabulated quadrupole moment Q (Stone, IAEA, INDC(NDS)-0833, 2021).", "Spin–orbit coupling is left out, which can move the gradients at and beside Hg. In our tests it moved some heavy elements' by next to nothing, and Bi's in Bi₂Se₃ by over half.", "We haven't compared a gradient at Hg with measurement, so the known error doesn't cover it.", "The remaining notes are on the crystal's structure and ground state.", "The gap in r²SCAN is typically 20 to 30% too narrow, by our tests."], "structure": {"cell": {"a": 11.963, "b": 4.047, "c": 8.116, "beta": 122.84}, "sites": [["Sr", "4i", 0.1918, 0, 0.7652], ["Hg", "2a", 0, 0, 0], ["O", "4i", 0.1872, 0, 0.0669], ["Br", "4i", 0.4196, 0, 0.6265]], "relaxed_in": "r²SCAN", "starting_structure": "a calculated one from the Alexandria database"}, "values": {"sites": {"Sr": {"Vzz_1e21_V_per_m2": 7.42, "asymmetry": 0.54, "isotope": "87Sr", "quadrupole_coupling_size_MHz": 54.7, "highest_NQR_line_MHz": 8.9}, "Hg": {"Vzz_1e21_V_per_m2": -69.3, "asymmetry": 0.13, "Vzz_axis": "towards a neighbouring O", "isotope": "201Hg", "quadrupole_coupling_size_MHz": 648, "highest_NQR_line_MHz": 325}, "O": {"Vzz_1e21_V_per_m2": 12.5, "asymmetry": 0.01, "isotope": "17O", "quadrupole_coupling_size_MHz": 7.73, "highest_NQR_line_MHz": 2.32}, "Br": {"Vzz_1e21_V_per_m2": -1.49, "asymmetry": 0.68, "isotope": "79Br", "quadrupole_coupling_size_MHz": 11.1, "highest_NQR_line_MHz": 5.98}}}, "ground_state": {"method": "r²SCAN", "program": "dft", "energy_above_hull_meV_per_atom": 0, "magnetic_order": "none"}, "run_times": {"this_property": ["r²SCAN single point with electric field gradients (7 atoms, 240 k-points): 13 s on 4 vCPUs (Intel Xeon)."]}}